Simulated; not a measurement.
{"formula": "Y6As2PS3", "space_group": "C2/m", "property": "electric field gradients and quadrupole couplings", "method": {"name": "r²SCAN", "program": "dft", "known_error": "In our tests on 74 crystals, 83 quadrupole couplings of various elements lay typically 10% from the measured ones, and within 25% four times in five, though small ones can be far off."}, "notes": ["The gradients are for atoms at rest. Vzz is the tensor's principal value of largest size. A coupling is the size of eQVzz/h, for the isotope's tabulated quadrupole moment Q (Stone, IAEA, INDC(NDS)-0833, 2021). A site's number counts its element's sites in the structure's order."], "caution": "Some of these results are doubtful; see the notes after them.", "values": {"sites": {"Y1": {"Vzz_1e21_V_per_m2": 0.58, "asymmetry": 0.23}, "Y2": {"Vzz_1e21_V_per_m2": 0.45, "asymmetry": 0.02}, "Y3": {"Vzz_1e21_V_per_m2": 0.61, "asymmetry": 0.14}, "As": {"Vzz_1e21_V_per_m2": 1.52, "asymmetry": 0.11, "Vzz_axis": "at 54° to its shortest bond (to Y)", "isotope": "75As", "quadrupole_coupling_size_MHz": 11.4, "highest_NQR_line_MHz": 5.72}, "P": {"Vzz_1e21_V_per_m2": 0.68, "asymmetry": 0.22}, "S1": {"Vzz_1e21_V_per_m2": -1.19, "asymmetry": 0.01, "isotope": "33S", "quadrupole_coupling_size_MHz": 1.99, "highest_NQR_line_MHz": 0.994}, "S2": {"Vzz_1e21_V_per_m2": -1.05, "asymmetry": 0.12, "isotope": "33S", "quadrupole_coupling_size_MHz": 1.76, "highest_NQR_line_MHz": 0.883}}}, "structure": {"cell": {"a": 17.434, "b": 4.005, "c": 7.994, "beta": 103.05}, "sites": [["Y", "4i", 0.1636, 0, 0.0807], ["Y", "4i", 0.1662, 0, 0.5837], ["Y", "4i", 0.4996, 0, 0.2417], ["As", "4i", 0.3334, 0, 0.6667], ["P", "2a", 0, 0, 0], ["S", "2c", 0, 0, 0.5], ["S", "4i", 0.3327, 0, 0.1666]], "relaxed_in": "r²SCAN", "starting_structure": "a calculated one from the Alexandria database"}, "ground_state": {"method": "r²SCAN", "program": "dft", "energy_above_hull_meV_per_atom": 7, "magnetic_order": "none"}, "notes_on_the_results": {"notes": ["At As, a coarser mesh of k-points changes the gradient by 5%.", "By Löwdin's projections, As's p orbital along the axis of Vzz holds 1.36 electrons, and the two across it 1.35 each on average. These counts move charge from anions to cations, so they compare only between sites with like neighbours, and to about 0.03 electron. In our tests an imbalance of under 0.2 electron followed the gradient poorly.", "At Y1, Y2, Y3, P, S1 and S2, a coarser mesh of k-points may change the gradient by up to a quarter, or by 0.04 × 10²¹ V/m² where it is small."]}, "run_times": {"this_property": ["r²SCAN single point with electric field gradients, 2 runs (12 atoms): 12 s (756 k-points) and 13 s (384 k-points) on 16 vCPUs (AMD EPYC).", "r²SCAN single point (12 atoms, 384 k-points): 18 s on 16 vCPUs (AMD EPYC).", "Together these used 11 vCPU-minutes."]}}